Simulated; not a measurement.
{"series": "S atoms through openings in monolayer 1H-WSe₂", "what_changes": "the opening", "about": "These values are gathered from the members' own records, and the series may have further members that aren't given here. A pair of members is compared in the methods that have both. The methods disagree on it if two put it in opposite orders, each by more than any stated margin, and it's otherwise too close to tell if one is within that margin. Signs are counted likewise. A percentage is null where the mean size is within the margin. Agreement between methods doesn't show that they're right.", "quantities": [{"quantity": "the barrier for one neutral atom to pass through, from where it lands on the upper face (0 where it falls into the opening; a low one can hide a deep trap, as it leaves out the energy to get away), in eV", "methods_and_checks": ["Plane-wave PAW DFT in VASP 6.6.1, on a neutral, free-standing sheet. r²SCAN+rVV10 (in TaS₂ and NbS₂, rev-vdW-DF2) relaxed the minima and paths, which the learned potential PET-MAD-S 1.6 proposed, and the other functionals are single points at its structures. Energies are static, with no zero-point terms. This kind missed its only measured barrier: r²SCAN+rVV10 gives 4.2 eV for H through flat graphene, four times the 1.0 eV that one lab infers for it (Sun et al., arXiv:1912.09220), perhaps of another process. H's binding to graphene is within 3% of a value inferred from its lifetime on graphite, and Si's bond in graphene's vacancy within 4% of its imaged length. Six of seven observed sites or moments are right. The exception is H on h-BN, which is seen on B in a thin film, and here rests unbonded. Nothing is checked for the chalcogenides, or for a barrier at a defect. The search can miss a lower path or minimum. Two random cases that were searched again, harder and from another seed, gave the same within 1 meV, which is too few to say how often. The cell's size is still untested for atoms. The other functionals are at the main one's lattice constant, so part of their spread is strain. In graphene and h-BN, RPBE gains about 0.8 eV for each Å by which the sheet's bonds lengthen in all, which can be most of a low barrier, and rev-vdW-DF2 a third of that. "], "members": [{"member": "no defect", "note": "A trap lies on the path, out of which the atom has to climb about 4.6 eV in r²SCAN+rVV10, more than the barrier from above. In r²SCAN+rVV10 the top lies 2.4 eV over the free atom, so a landed atom leaves the sheet more easily than it passes, unless leaving has as high a barrier, which wasn't calculated. At the top of the path the guest has pulled one of the sheet's atoms from its place.", "r²SCAN+rVV10": 4.03, "HSE06+D3(BJ)": 4.23, "rev-vdW-DF2": 3.78, "RPBE+D3(0)": 3.87}, {"member": "one Se vacancy in the upper face", "note": "In r²SCAN+rVV10 the top lies 0.8 eV over the free atom, so a landed atom leaves the sheet more easily than it passes, unless leaving has as high a barrier, which wasn't calculated.", "r²SCAN+rVV10": 7.2, "HSE06+D3(BJ)": 7.55, "rev-vdW-DF2": 6.75, "RPBE+D3(0)": 6.7}, {"member": "two Se vacancies, one in each face and as close as they can be", "note": "In r²SCAN+rVV10 the top lies 3.9 eV under the free atom, so the barrier and any rate are only those of moving between two bound sites, and not of getting free. In r²SCAN+rVV10 the cell's moment is 0 μB at the upper landing and 2 at the top, so the barrier assumes that the spin changes freely on the way. In r²SCAN+rVV10 the opening holds the atom 4.3 eV more tightly than the perfect sheet's face does, so getting away costs more than passing.", "r²SCAN+rVV10": 2.04, "HSE06+D3(BJ)": 1.98, "rev-vdW-DF2": 2.3, "RPBE+D3(0)": 2.25}], "agreement": {"margin": 0.1, "all methods": {"on_each_member's_sign": {"agree": 3, "disagree": 0}, "on_each_pair's_order": {"agree": 3, "disagree": 0}}, "HSE06+D3(BJ) against r²SCAN+rVV10": {"on_each_member's_sign": {"agree": 3, "disagree": 0}, "on_each_pair's_order": {"agree": 3, "disagree": 0}, "mean_difference": 0.163, "mean_absolute_difference_as_percent_of_the_mean_size": 4.6, "mean_absolute_difference_in_changes_between_members_as_percent_of_their_mean_size": 7.9}, "rev-vdW-DF2 against r²SCAN+rVV10": {"on_each_member's_sign": {"agree": 3, "disagree": 0}, "on_each_pair's_order": {"agree": 3, "disagree": 0}, "mean_difference": -0.147, "mean_absolute_difference_as_percent_of_the_mean_size": 7.2, "mean_absolute_difference_in_changes_between_members_as_percent_of_their_mean_size": 13.8}, "RPBE+D3(0) against r²SCAN+rVV10": {"on_each_member's_sign": {"agree": 3, "disagree": 0}, "on_each_pair's_order": {"agree": 3, "disagree": 0}, "mean_difference": -0.15, "mean_absolute_difference_as_percent_of_the_mean_size": 6.6, "mean_absolute_difference_in_changes_between_members_as_percent_of_their_mean_size": 13.8}}}, {"quantity": "the atom's binding energy in the deepest minimum that was found at the opening with the sheet's atoms in their places, from the free atom (positive where it binds), in eV", "methods_and_checks": ["Plane-wave PAW DFT in VASP 6.6.1, on a neutral, free-standing sheet. r²SCAN+rVV10 (in TaS₂ and NbS₂, rev-vdW-DF2) relaxed the minima and paths, which the learned potential PET-MAD-S 1.6 proposed, and the other functionals are single points at its structures. Energies are static, with no zero-point terms. This kind missed its only measured barrier: r²SCAN+rVV10 gives 4.2 eV for H through flat graphene, four times the 1.0 eV that one lab infers for it (Sun et al., arXiv:1912.09220), perhaps of another process. H's binding to graphene is within 3% of a value inferred from its lifetime on graphite, and Si's bond in graphene's vacancy within 4% of its imaged length. Six of seven observed sites or moments are right. The exception is H on h-BN, which is seen on B in a thin film, and here rests unbonded. Nothing is checked for the chalcogenides, or for a barrier at a defect. The search can miss a lower path or minimum. Two random cases that were searched again, harder and from another seed, gave the same within 1 meV, which is too few to say how often. The cell's size is still untested for atoms. The other functionals are at the main one's lattice constant, so part of their spread is strain. In graphene and h-BN, RPBE gains about 0.8 eV for each Å by which the sheet's bonds lengthen in all, which can be most of a low barrier, and rev-vdW-DF2 a third of that. "], "members": [{"member": "no defect", "note": "In r²SCAN+rVV10 a minimum with an atom of the sheet out of its place lies 0.69 eV deeper. At the top of the path the guest has pulled one of the sheet's atoms from its place.", "r²SCAN+rVV10": 1.62, "HSE06+D3(BJ)": 1.73, "rev-vdW-DF2": 1.79, "RPBE+D3(0)": 1.69}, {"member": "one Se vacancy in the upper face", "r²SCAN+rVV10": 6.4, "HSE06+D3(BJ)": 6.86, "rev-vdW-DF2": 6.42, "RPBE+D3(0)": 6.0}, {"member": "two Se vacancies, one in each face and as close as they can be", "r²SCAN+rVV10": 5.96, "HSE06+D3(BJ)": 6.42, "rev-vdW-DF2": 5.97, "RPBE+D3(0)": 5.54}], "agreement": {"margin": 0.1, "all methods": {"on_each_member's_sign": {"agree": 3, "disagree": 0}, "on_each_pair's_order": {"agree": 3, "disagree": 0}}, "HSE06+D3(BJ) against r²SCAN+rVV10": {"on_each_member's_sign": {"agree": 3, "disagree": 0}, "on_each_pair's_order": {"agree": 3, "disagree": 0}, "mean_difference": 0.343, "mean_absolute_difference_as_percent_of_the_mean_size": 7.4, "mean_absolute_difference_in_changes_between_members_as_percent_of_their_mean_size": 7.3}, "rev-vdW-DF2 against r²SCAN+rVV10": {"on_each_member's_sign": {"agree": 3, "disagree": 0}, "on_each_pair's_order": {"agree": 3, "disagree": 0}, "mean_difference": 0.0667, "mean_absolute_difference_as_percent_of_the_mean_size": 1.4, "mean_absolute_difference_in_changes_between_members_as_percent_of_their_mean_size": 3.3}, "RPBE+D3(0) against r²SCAN+rVV10": {"on_each_member's_sign": {"agree": 3, "disagree": 0}, "on_each_pair's_order": {"agree": 3, "disagree": 0}, "mean_difference": -0.25, "mean_absolute_difference_as_percent_of_the_mean_size": 6.4, "mean_absolute_difference_in_changes_between_members_as_percent_of_their_mean_size": 10.3}}}]}